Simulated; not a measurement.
{"formula": "Ca3Mn2O7", "space_group": "Cmcm", "property": "refractive index and optical absorption", "method": {"name": "r²SCAN+U by independent particles, moved to HSE06's gap, without excitons, local fields, phonons or spin–orbit coupling", "program": "dft", "known_error": "We have no test on magnets, and in our tests on 54 other crystals with direct gaps over 1.2 eV, it missed the refractive index measured below the gap by 3% on average."}, "notes": ["In a magnet one shift for all transitions is crude, and those within an ion's own shell, which colour many such crystals, are missing.", "The onsets share the error of HSE06's gap. In our tests on 44 magnetic insulators of 3d metals, HSE06 missed the measured gap, mostly an edge of absorption, by 0.7 eV on average, and was usually too wide.", "The remaining notes are on the crystal's structure and ground state.", "In our tests on oxides, the gap in r²SCAN with a U missed measured ones by 0.5 eV on average, and was about as often too wide as too narrow.", "r²SCAN+U can choose the wrong magnetic order, or give one to a crystal that really has none."], "structure": {"cell": {"a": 19.068, "b": 5.318, "c": 5.237}, "sites": [["Ca", "4c", 0, 0.2447, 0.25], ["Ca", "8g", 0.1854, 0.2387, 0.25], ["Mn", "8g", 0.0986, 0.7482, 0.25], ["O", "4c", 0, 0.683, 0.25], ["O", "8e", 0.0849, 0, 0], ["O", "8e", 0.3886, 0, 0], ["O", "8g", 0.1964, 0.7999, 0.25]], "relaxed_in": "r²SCAN+U (U = 1.7 eV on Mn)", "starting_structure": "a calculated one from the Materials Project"}, "values": {"refractive_index_at_long_wavelengths": 2.33, "electronic_permittivity": 5.45, "refractive_index_at_589_nm": 2.51, "refractive_index_at_589_nm_by_polarisation": {"along a": 2.46, "along b": 2.56, "along c": 2.51}, "birefringence_at_long_wavelengths": 0.039, "birefringence_at_589_nm": 0.101, "abbe_number": null, "onset_of_direct_absorption_at_1_per_μm_eV": 2.83, "onset_above_band_gap_eV": 0.14, "onset_of_direct_absorption_at_10_per_μm_eV": 3.1, "direct_absorption_at_589_nm_per_μm": 0, "efficiency_of_an_ideal_solar_cell_0.5_μm_thick_by_direct_absorption_percent": 6.6}, "ground_state": {"method": "r²SCAN+U", "program": "dft", "energy_above_hull_meV_per_atom": 10, "magnetic_order": "antiferromagnetic"}, "notes_on_the_results": {"notes": ["Every transition is moved up by 1.12 eV, which makes the least direct gap 2.69 eV, as in HSE06. That is also its band gap.", "The transition across r²SCAN+U's least direct gap is weak: its Kane energy 2|p|²/m is 0.02 eV, as a mean over polarisations (0.00 along a, 0.05 along b and 0.00 along c). Several states lie at each end, and the Kane energy is summed over those at one end. The first transition at that point whose mean Kane energy is 1 eV or more lies 0.20 eV higher.", "Some polarisation reaches 1 per μm at 2.81 eV, and at 3.12 eV all of them do, a spread of 0.31 eV. By axis, it is first reached at 3.12 eV along a, 2.81 eV along b and 2.87 eV along c.", "Up to 10 eV, the mean ε₂, smoothed by 0.1 eV, has peaks of 5.7 at 3.8 eV, 5.8 at 5.4 eV and 5.2 at 6.8 eV.", "The mean index rises by 0.1893 from 656 to 486 nm, for an Abbe number of 8.0, which doesn't count, since the crystal absorbs at or near those wavelengths.", "Sunlight (AM1.5G) offers 4.1 mA/cm² above the band gap of 2.69 eV, of which a film 500 nm thick on a mirror, with no reflection at its front, absorbs 3.0. With only the radiative loss of a perfect absorber with that gap, a film's efficiency would be 6.6%."]}, "run_times": {"this_property": ["HSE06 single point with band energies (48 atoms, 18 k-points, bands at 8 k-points, spin-polarised): 64 s on 32 vCPUs (AMD EPYC).", "r²SCAN+U single point with independent-particle optics (48 atoms, 72 k-points, 36-point k-mesh for the optics, 428 bands, k·p interpolation between the k-points, spin-polarised): 2.9 min on 16 vCPUs (Intel Xeon).", "r²SCAN+U single point with independent-particle optics (48 atoms, 72 k-points, 1 k-point for the optics, 164 empty bands, spin-polarised): 73 s on 16 vCPUs (AMD EPYC).", "Together these used 99 vCPU-minutes."]}}